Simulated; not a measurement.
{"formula": "CaNiSiN", "space_group": "P4/nmm", "property": "relaxed structure and formation energy", "method": {"name": "r²SCAN", "program": "dft", "known_error": "On compounds other than oxides and halides in our tests, it missed measured formation enthalpies by 0.06 eV per atom and volumes by 1.6% on average. Its competing phases and elements may have used one too. Put on one zero, their energies agreed within 0.13 meV per atom in nine of ten, but about one magnetic run in fifty ended in another state."}, "notes": ["A learned potential took the relaxation's first steps, and DFT finished it. No distortion of lower symmetry was looked for, except any that an order of spins or orbitals brings, so the crystal may be unstable against one.", "The hull is built from a list of measured and predicted phases of these elements, in the same method. Most of those were relaxed by a learned potential and then loosely by DFT, which in a few left the potential's cell as it was.", "In our tests the cohesive energies of 22 transition metals missed by 0.4 eV per atom on average, and a compound carries its elements' errors in proportion.", "The states at the Fermi level are averaged over about 0.1 eV.", "Our list of phases has no other structure of this formula, so none was compared."], "structure": {"origin_choice": 2, "cell": {"a": 3.592, "c": 8.622}, "sites": [["Ca", "2c", 0.25, 0.25, 0.3636], ["Ni", "2a", 0.75, 0.25, 0], ["Si", "2c", 0.25, 0.25, 0.8371], ["N", "2c", 0.25, 0.25, 0.6415]], "relaxed_in": "r²SCAN", "before_relaxation": {"source": "a calculated one, made by putting other elements into a structure from the Materials Project or the Crystallography Open Database and relaxing it with the learned potential PET-OMat", "space_group": "P4/nmm", "origin_choice": 2, "cell": {"a": 3.632, "c": 8.626}, "sites": [["Ca", "2c", 0.25, 0.25, 0.3622], ["Ni", "2a", 0.75, 0.25, 0], ["Si", "2c", 0.25, 0.25, 0.8377], ["N", "2c", 0.25, 0.25, 0.6411]]}}, "values": {"formation_energy_eV_per_atom": -1.008, "energy_above_hull_meV_per_atom": 4, "cohesive_energy_eV_per_atom": 5.06, "band_gap_eV": 0.0, "states_at_fermi_level_per_eV_per_atom": 0.23, "unenhanced_sommerfeld_coefficient_mJ_per_K2_per_mol_of_atoms": 0.53, "density_g_per_cm3": 4.2, "volume_Å3_per_atom": 13.91, "magnetic_order": "none", "dimensions_of_bonding": 3, "is_polar": false, "nearest_neighbours_Å": {"Si–N": 1.69, "Ni–Si": 2.28, "Ca–N": 2.4}, "neighbours": {"Ca": "5 N (1 at 2.40 and 4 at 2.54 Å) and 4 Si at 3.07 Å [CaN₅ square pyramid]", "Ni": "4 Si at 2.28 Å and 4 Ni at 2.54 Å", "Si": "1 N at 1.69 Å, 4 Ni at 2.28 Å and 4 Ca at 3.07 Å", "N": "1 Si at 1.69 Å and 5 Ca (1 at 2.40 and 4 at 2.54 Å) [NSiCa₅ octahedron]"}, "shortest_distances_of_other_pairs_Å": {"Ca–Ca": 3.46, "Si–Si": 3.59, "Ca–Ni": 3.61}, "lowest_mixture_of_other_formulas": [{"formula": "Ca5Si2N6", "space_group": "C2/c", "share_of_atoms": 0.406, "formation_energy_eV_per_atom": -1.348, "structure_is_from": "the Materials Project"}, {"formula": "CaNi5Si3", "space_group": "Cmcm", "share_of_atoms": 0.281, "formation_energy_eV_per_atom": -0.601, "structure_is_from": "Alexandria"}, {"formula": "CaNi3Si2", "space_group": "Imma", "share_of_atoms": 0.188, "formation_energy_eV_per_atom": -0.614, "structure_is_from": "our own calculations"}, {"formula": "CaSiN2", "space_group": "P2_12_12_1", "share_of_atoms": 0.125, "formation_energy_eV_per_atom": -1.449, "structure_is_from": "our own calculations"}], "energy_above_that_mixture_meV_per_atom": 4}, "notes_on_the_results": {"notes": ["Through its 5 N, Ca shares edges with 8 Ca, and corners with 4 Ca (Ca–N–Ca 178°). That count leaves out Ni and Si.", "The formation energy is relative to fcc Ca, ferromagnetic fcc Ni, diamond Si and N₂ molecules.", "The CaSiN₂ in the mixture lies 14 meV per atom below a measured form, which is in space group Pbca (COD 4311197).", "The relaxed crystal is itself among the listed phases, one from Alexandria.", "No lower state came from starting with parallel spins.", "Its electrons could fill whole bands, but these overlap the next by at least 1.65 eV."]}, "run_times": {"relaxation_and_ground_state": ["r²SCAN single point, 5 runs (8 atoms): from 7 s (294 k-points, light settings) to 12 s (294 k-points, spin-polarised, light settings) on 4 vCPUs (AMD EPYC), summing to 51 s.", "r²SCAN relaxation (8 atoms, 384 k-points, 6 steps): 16 s on 4 vCPUs (AMD EPYC).", "r²SCAN single point with band energies (8 atoms, 384 k-points, bands at 205 k-points): 18 s on 4 vCPUs (AMD EPYC).", "Together these used 5.7 vCPU-minutes."]}}